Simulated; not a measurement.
{"formula": "SiO2", "space_group": "Cmc2_1", "property": "band gap", "method": {"name": "HSE06, without phonons or spin–orbit coupling, but for the values that name the coupling", "program": "dft"}, "notes": ["Coordinates of k are in the reciprocal axes of the conventional cell."], "caution": "The crystal's structure or ground state is in some doubt; see the notes after the results.", "values": {"band_gap_eV": 7.58, "gap_type": "direct", "valence_top_at": "Γ", "conduction_bottom_at": "Γ", "least_direct_gap_eV": 7.58, "band_gap_with_spin_orbit_eV": 7.58}, "measured": ["Measured on SiO2 (α-quartz, P3121): band gap 8.9 eV.", "Measured on SiO2 (amorphous, fused silica): band gap 9.0 eV (298 K).", "Measured on SiO2 (P42/mnm): optical gap 8.75 eV (single crystal, 290 K, optical absorption threshold)."], "structure": {"cell": {"a": 14.031, "b": 17.374, "c": 5.054}, "sites": [["Si", "4a", 0, 0.1218, 0], ["Si", "4a", 0, 0.2262, 0.5], ["Si", "8b", 0.2043, 0.0487, 0.0664], ["Si", "8b", 0.2061, 0.2887, 0.5673], ["O", "4a", 0, 0.1535, 0.6996], ["O", "4a", 0, 0.1945, 0.1996], ["O", "8b", 0.0925, 0.279, 0.5477], ["O", "8b", 0.0924, 0.0692, 0.0478], ["O", "8b", 0.2288, 0.0193, 0.3607], ["O", "8b", 0.2322, 0.3767, 0.4992], ["O", "8b", 0.2414, 0.2688, 0.8633]], "relaxed_in": "r²SCAN", "starting_structure": "a calculated one from the Materials Project"}, "ground_state": {"method": "r²SCAN", "program": "dft", "energy_above_hull_meV_per_atom": 13, "band_gap_eV": 6.48, "magnetic_order": "none"}, "notes_on_the_results": {"notes": ["The valence bands are as high at a point near k = (0, 0.44, 0), to within 0.01 eV.", "Spin–orbit coupling doesn't change the gap in r²SCAN on this structure, and so is taken not to change HSE06's.", "The remaining notes are on the crystal's structure and ground state.", "The crystal lies 13 meV per atom above another structure of this formula, a measured one (COD 9005017) in space group P3_221."], "on_the_method": {"known_error": "In our tests on 19 crystals other than halides to which it gave over 6 eV, HSE06 missed the measured gap, mostly an edge of absorption, by 0.65 eV on average, and was usually too narrow."}}, "run_times": {"this_property": ["HSE06 single point with band energies (36 atoms, 12 k-points, bands at 4 k-points): 57 s on 16 vCPUs (AMD EPYC).", "r²SCAN+SOC single point with band energies (36 atoms, 16 k-points, with a search for the band edges over many further k-points): 2.4 min on 16 vCPUs (AMD EPYC).", "Together these used 54 vCPU-minutes.", "Of these, the runs added for a study of the band edges with spin–orbit coupling (methods run: r²SCAN+SOC) used 39 vCPU-minutes.", "A calculation may also rest on runs that weren't added for it."]}}